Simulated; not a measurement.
{"formula": "Ca2PN3", "space_group": "Cmce", "property": "band gap under pressure", "method": {"name": "r²SCAN, from cells of slightly less and more volume with the shape and atoms relaxed, at 0 K", "program": "dft", "known_error": "In our tests of r²SCAN on nine mostly stiff crystals without moments, the gap's dE/d ln V was on average 1.0 eV from the measured one and its dE/dP 7 meV per GPa, though a soft crystal's error per GPa can be many times that."}, "notes": ["The remaining notes are on the crystal's structure and ground state.", "The gap in r²SCAN is typically 20 to 30% too narrow, by our tests."], "structure": {"cell": {"a": 5.188, "b": 10.301, "c": 11.251}, "sites": [["Ca", "8f", 0, 0.0524, 0.1424], ["Ca", "8f", 0, 0.1377, 0.5741], ["P", "8f", 0, 0.2445, 0.3349], ["N", "8e", 0.25, 0.2887, 0.25], ["N", "8f", 0, 0.0888, 0.3597], ["N", "8f", 0, 0.1603, 0.9496]], "relaxed_in": "r²SCAN", "starting_structure": "a calculated one from the Materials Project"}, "values": {"gap_slope_with_pressure_meV_per_GPa": 24.1, "gap_slope_with_log_volume_eV": -3.12, "least_direct_gap_slope_with_log_volume_eV": -2.73, "hydrostatic_bulk_modulus_GPa": 129}, "ground_state": {"method": "r²SCAN", "program": "dft", "energy_above_hull_meV_per_atom": 0, "band_gap_eV": 3.09, "magnetic_order": "none"}, "notes_on_the_results": {"notes": ["With 2% less and more volume (steps of 0.02 in ln V), and the shape and atoms relaxed, the pressure changes by +2.70 and −2.47 GPa, which is a bulk modulus of 129 GPa. Each 1% of volume changes a by 0.31%, b by 0.41% and c by 0.28%.", "The r²SCAN gap changes by +63 meV when squeezed and by −62 meV when stretched, so dE/d ln V is −3.12 eV and dE/dP is 24.1 meV per GPa.", "The least direct gap changes by +55 meV when squeezed and by −54 meV when stretched, so its dE/d ln V is −2.73 eV and its dE/dP is 21.1 meV per GPa."]}, "run_times": {"this_property": ["r²SCAN relaxation in a fixed cell, 6 runs (24 atoms, 144 k-points): from 13 s (2 steps) to 20 s (4 steps) on 16 vCPUs (AMD EPYC), summing to 1.7 min.", "r²SCAN single point with band energies, 3 runs (24 atoms, 30 k-points): from 7 s (bands at 31 k-points) to 9 s (bands at 54 k-points) on 16 vCPUs (AMD EPYC), summing to 25 s.", "Together these used 33 vCPU-minutes."]}}